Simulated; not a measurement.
{"formula": "CsCrPuCl6", "space_group": "C2", "property": "Bader charges", "method": {"name": "r²SCAN+U (U = 1 eV on Cr and 1 eV on Pu), with Bader's analysis of the density", "program": "our DFT code", "known_error": "In our tests on over 100 crystals, our DFT code's and VASP's mean charges of an element differed by 0.01 e in the median, and by about 0.3 e at most, in perchlorates, where our DFT code's match a calculation with all the electrons."}, "notes": ["A Bader charge is not an oxidation state: in a salt it's usually smaller, and in an alloy it also counts how the atoms share the space.", "Our own script averages the atoms' charges, and gives any maximum of the density on a bond between two like atoms of a non-metal or metalloid to those atoms.", "The values leave out spin–orbit coupling.", "The remaining notes are on the crystal's structure and ground state.", "In our tests on five chlorides and bromides, the gap in r²SCAN with a U was up to 1.5 eV too narrow.", "r²SCAN+U can choose the wrong magnetic order, or give one to a crystal that really has none.", "With a U, an order of the d orbitals can distort a crystal far more than it really does."], "caution": "The crystal's structure or ground state is in some doubt; see the notes after the results.", "structure": {"cell": {"a": 7.068, "b": 11.573, "c": 7.786, "beta": 93.31}, "sites": [["Cs", "2a", 0, 0, 0], ["Cr", "2b", 0, 0.6829, 0.5], ["Pu", "2b", 0, 0.3405, 0.5], ["Cl", "4c", 0.1337, 0.5334, 0.6839], ["Cl", "4c", 0.1712, 0.8281, 0.6725], ["Cl", "4c", 0.1929, 0.2008, 0.7216]], "relaxed_in": "r²SCAN+U (U = 1 eV on Cr and 1 eV on Pu)", "starting_structure": "a calculated one from the Alexandria database"}, "values": {"mean_charges_e": {"Cs": 0.91, "Cr": 1.4, "Pu": 2.06, "Cl": -0.73}, "mean_basin_volumes_Å3": {"Cs": 40.0, "Cr": 12.0, "Pu": 20.8, "Cl": 34.2}}, "ground_state": {"method": "r²SCAN+U", "program": "our DFT code", "energy_above_hull_meV_per_atom": 37, "magnetic_order": "antiferromagnetic"}, "notes_on_the_results": {"notes": ["The basins leave out 13% of the cell, where the density is under 0.001 electrons per bohr³.", "The remaining notes are on the crystal's structure and ground state.", "The crystal's relaxation began in space group P312 with 9 atoms in the primitive cell, and didn't keep that symmetry.", "The ground state's moments on plutonium are the spins alone, without the orbital moments that spin–orbit coupling brings. The real moments on plutonium, and their order, may be quite different, or they may vanish."]}, "run_times": {"this_property": ["Our DFT code, r²SCAN+U single point with Bader charges (18 atoms, 72 k-points, spin-polarised): 2.2 min on 16 vCPUs (Intel Xeon)."]}}